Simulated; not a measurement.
{"formula": "AuAl5S8", "space_group": "F-43m", "property": "dielectric response", "method": {"name": "r²SCAN perturbation theory, at 0 K", "program": "dft", "known_error": "In our tests against measurements, in r²SCAN, electronic permittivities over 5, in transition metals' compounds, were typically 16% too high (12 crystals), and static ones under 20 in those compounds were 13% off (10, mostly measured at room temperature)."}, "notes": ["The indices and the reflectance, at normal incidence, hold well below the gap and above the vibrations, and the polarisability is by Clausius and Mossotti's relation.", "Tensors have x along a and y in the plane of a and b, and a Born tensor is that of the atom at its site's listed position, with a row for each direction of the field. An element's sites are numbered in the structure's order.", "The listed frequencies are harmonic, at Γ and transverse, with each degenerate set given once. Stability away from Γ wasn't calculated.", "The static permittivity is for a cell that keeps its shape, so it leaves out any part from a piezoelectric strain.", "The values leave out spin–orbit coupling.", "The remaining notes are on the crystal's structure and ground state.", "The gap in r²SCAN is typically 20 to 30% too narrow, by our tests."], "caution": "Some of these results are doubtful; see the notes after them.", "values": {"static_permittivity": 11.3, "electronic_permittivity": 6.5, "ionic_permittivity": 4.79, "refractive_index": 2.55, "principal_refractive_indices": [2.55, 2.55, 2.55], "birefringence": 0.0, "reflectance_below_the_gap": 0.191, "electronic_polarisability_Å3_per_formula_unit": 39.8, "static_permittivity_tensor": [[11.3, 0, 0], [0, 11.3, 0], [0, 0, 11.3]], "electronic_permittivity_tensor": [[6.5, 0, 0], [0, 6.5, 0], [0, 0, 6.5]], "born_charges_e": [{"site": "Au", "mean": 0.55}, {"site": "Al1", "mean": 3.16}, {"site": "Al2", "mean": 3.13, "tensor": [[3.13, 0.23, 0.23], [0.23, 3.13, 0.23], [0.23, 0.23, 3.13]]}, {"site": "S1", "mean": -2.16, "tensor": [[-2.16, -0.37, -0.37], [-0.37, -2.16, -0.37], [-0.37, -0.37, -2.16]]}, {"site": "S2", "mean": -1.9}], "infrared_active_frequencies_cm-1": [66, 173, 259, 311, 360, 364, 457], "permittivity_that_each_adds": [0.07, 0.12, 0.6, 0.69, 0.24, 2.93, 0.12], "other_optical_frequencies_cm-1": [121, 175, 201, 233, 317, 348, 373, 382, 477], "highest_polar_longitudinal_frequency_cm-1": 477}, "structure": {"cell": {"a": 10.101}, "sites": [["Au", "4a", 0, 0, 0], ["Al", "4c", 0.25, 0.25, 0.25], ["Al", "16e", 0.6311, 0.6311, 0.6311], ["S", "16e", 0.3832, 0.3832, 0.3832], ["S", "16e", 0.8633, 0.8633, 0.8633]], "relaxed_in": "r²SCAN", "starting_structure": "a guess, made by putting other elements into another crystal's structure, and relaxing or resizing it with learned potentials"}, "ground_state": {"method": "r²SCAN", "program": "dft", "energy_above_hull_meV_per_atom": 51, "magnetic_order": "none"}, "notes_on_the_results": {"notes": ["The k-mesh may be coarse for the vibrations. It wasn't refined further, since a small error in their forces would change the static permittivity by under 4%.", "Of the 4.79 that the ions add to the mean permittivity, 2.93 comes from the vibration at 364 cm⁻¹ (kinetic energy 55% S and 45% Al), 0.69 from that at 311 cm⁻¹ (62% S and 37% Al) and 0.60 from that at 259 cm⁻¹ (75% S and 22% Al). The lowest vibration that adds 0.1 or more is at 173 cm⁻¹ (53% S and 47% Al), and adds 0.12. The polar vibrations' mean frequency, weighted by what each adds and taken over inverse squares, is 324 cm⁻¹. That leaves out those under 173 cm⁻¹, which together add only 0.07.", "The lowest optical vibration's kinetic energy is 62% Au, 26% S and 12% Al, and the highest one's 70% S and 30% Al."]}, "run_times": {"this_property": ["r²SCAN DFPT Γ-point phonons, permittivity and Born charges with their ground state (14 atoms, 4×4×4 k-mesh, further k-points of its own for the field's response): 44 s on 16 vCPUs (Intel Xeon)."]}}